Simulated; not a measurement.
{"formula": "KAu", "space_group": "Pm-3m", "property": "relaxed structure and formation energy", "method": {"name": "r²SCAN", "program": "our DFT code", "known_error": "On alloys and other crystals with few anions or none in our tests, it missed measured formation enthalpies by 0.05 eV per atom and volumes by 1.5% on average. Its competing phases and elements may have used any of our builds. Put on one zero, their energies agreed within 0.13 meV per atom in nine of ten, but about one magnetic run in fifty ended in another state."}, "notes": ["A learned potential took the relaxation's first steps, and DFT finished it. No distortion of lower symmetry was looked for, except any that an order of spins or orbitals brings, so the crystal may be unstable against one.", "The values with spin–orbit coupling rest on a further run, with no atom moved. All the others leave it out. In our tests on six compounds, our DFT code and VASP differed by 0.01 eV per atom on average in the coupling's effect on the formation energy.", "The hull is built from a list of measured and predicted phases of these elements, in the same method. Most of those were relaxed by a learned potential and then loosely by DFT, which in a few left the potential's cell as it was.", "In our tests the cohesive energies of 22 transition metals missed by 0.4 eV per atom on average, and a compound carries its elements' errors in proportion.", "The formation energy is relative to bcc K and fcc Au."], "caution": "Some of these results are doubtful; see the notes after them.", "values": {"formation_energy_eV_per_atom": -0.304, "energy_above_hull_meV_per_atom": 32, "cohesive_energy_eV_per_atom": 2.44, "band_gap_eV": 0.0, "states_at_fermi_level_per_eV_per_atom": 0.018, "unenhanced_sommerfeld_coefficient_mJ_per_K2_per_mol_of_atoms": 0.04, "density_g_per_cm3": 6.48, "volume_Å3_per_atom": 30.24, "magnetic_order": "none", "formation_energy_with_spin_orbit_eV_per_atom": -0.244, "band_gap_with_spin_orbit_eV": 0.0, "states_at_fermi_level_with_spin_orbit_per_eV_per_atom": 0.02, "dimensions_of_bonding": 3, "is_polar": false, "nearest_neighbours_Å": {"K–Au": 3.4}, "neighbours": {"K": "8 Au at 3.40 Å and 6 K at 3.93 Å", "Au": "8 K at 3.40 Å [cube]"}, "shortest_distances_of_other_pairs_Å": {"Au–Au": 3.93}, "lowest_mixture_of_other_formulas": [{"formula": "K5Au4", "space_group": "C2/m", "share_of_atoms": 0.643, "formation_energy_eV_per_atom": -0.31, "structure_is_from": "OQMD"}, {"formula": "K2Au3", "space_group": "Immm", "share_of_atoms": 0.357, "formation_energy_eV_per_atom": -0.369, "structure_is_from": "the Materials Project"}], "energy_above_that_mixture_meV_per_atom": 27}, "structure": {"cell": {"a": 3.925}, "sites": [["K", "1a", 0, 0, 0], ["Au", "1b", 0.5, 0.5, 0.5]], "relaxed_in": "r²SCAN", "before_relaxation": {"source": "a calculated one, made by putting other elements into a structure from the Materials Project or the Crystallography Open Database and relaxing it with the learned potential PET-OMat", "space_group": "Pm-3m", "cell": {"a": 3.999}, "sites": [["K", "1a", 0, 0, 0], ["Au", "1b", 0.5, 0.5, 0.5]]}}, "notes_on_the_results": {"notes": ["The states at the Fermi level are averaged over about 0.1 eV. The mesh of k-points doesn't resolve so few, so they and the Sommerfeld coefficient are only rough.", "The crystal lies 32 meV per atom above another structure of this formula, one from Alexandria in space group Cmcm. That structure has a formation energy of −0.336 eV per atom and 32.3 Å³ per atom, and is listed with 4 atoms in its primitive cell. On its own mesh of k-points, that structure's gap is 0.3 eV in r²SCAN (a full calculation, which looks between those k-points, may find it up to 1 eV narrower, or closed).", "The relaxed crystal is itself among the listed phases, one built by analogy with a form of RbAu.", "No lower state came from starting with parallel spins.", "It has no gap, as the valence and conduction bands overlap, by at least 0.14 eV.", "With spin–orbit coupling it has no gap, as the valence and conduction bands overlap by at least 0.18 eV. Without it there is none, as they overlap by at least 0.14 eV. The two overlaps come from different k-points, so a change in them needn't all be the coupling's.", "Its bands, in r²SCAN, touch or overlap only slightly, and that functional can close a real gap."]}, "run_times": {"relaxation_and_ground_state": ["The learned potential PET-MAD, first guess at the structure, which DFT may not use (2 atoms): 14 s on 4 vCPUs (AMD EPYC).", "Our DFT code, r²SCAN single point, 4 runs (2 atoms): from 3 s to 10 s (both of those: 11×11×11 k-mesh, spin-polarised, light settings) on 4 vCPUs, summing to 23 s.", "Our DFT code, r²SCAN relaxation, 2 runs (2 atoms): 8 s (3,456 k-points, 4 steps) and 12 s (1,458 k-points, 5 steps) on 4 vCPUs (Intel Xeon).", "Our DFT code, r²SCAN single point with band energies, 4 runs (2 atoms, 686 k-points): from 4 s (bands at 23 k-points) to 7 s (bands at 416 k-points) on 4 vCPUs (Intel Xeon 6975P-C), summing to 20 s.", "Our DFT code, r²SCAN single point with density of states (2 atoms, 2,916 k-points): 4 s on 4 vCPUs (Intel Xeon 6975P-C).", "Our DFT code, r²SCAN+SOC single point with density of states (2 atoms, 2,916 k-points): 17 s on 4 vCPUs (Intel Xeon 6975P-C).", "Our DFT code, r²SCAN+SOC single point with band energies (2 atoms, 2,916 k-points, bands at 7 k-points): 8 s on 4 vCPUs (Intel Xeon 6975P-C).", "Together these used 7.1 vCPU-minutes."]}}